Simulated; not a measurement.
{"series": "A film of tetragonal (P4mm) BaTiO₃ (001), 17 cation planes thick, ending in TiO₂, at −2% strain, between two like electrodes", "what_changes": "both electrodes", "about": "These values are gathered from the members' own records, and the series may have further members that aren't given here. A pair of members is compared in the methods that have both. The methods disagree on it if two put it in opposite orders, each by more than any stated margin, and it's otherwise too close to tell if one is within that margin. Signs are counted likewise. A percentage is null where the mean size is within the margin. Agreement between methods doesn't show that they're right.", "quantities": [{"quantity": "the electron barrier at the top electrode, with the polarisation pointing towards it, with HSE06's band edges, in eV", "methods_and_checks": ["Each is a shorted, periodic stack at 0 K, relaxed in r²SCAN+rVV10 in VASP from one domain, with interfaces that the learned potential PET-MAD proposed. The other methods are single points on that structure. The electrodes are strained onto the film, by amounts and in cells that can differ between members. An alloy is one ordered arrangement. A stack with an electrode of pure Fe, Co or Ni has collinear spin, and any other has no spin, even if it's magnetic. A barrier is the distance from the Fermi level to the film's band edge, extrapolated to its outermost cations along the straight line of the electrostatic potential at its middle's atoms, whose slope is the field. In a polar (001) fluorite that line is fitted with a tail from each face, which falls to 31% a plane, so its field is the one that the middle would have without the faces' distortions. The values with HSE06's edges are r²SCAN+rVV10's, moved by HSE06's shift of the edge in the film's bulk, so for one bulk their changes are r²SCAN+rVV10's own. These ideal interfaces miss our marks against measured ones, which are rough, oxidised and full of defects. Our 52 barriers with HSE06's edges are a mean of 0.6 eV (28%) off, counting three that we couldn't calculate as wholly wrong, and their changes between electrodes 0.47 eV (94%), with 71% of signs right. In GaN the Fermi level always came out too near the valence band, by up to 1.2 eV. In our own tests, HSE06 in the whole stack differed from its edges alone by a mean of 0.15 eV, and by up to 0.7 (25%). An electrode twice as thick moved two stacks' barriers by up to 0.07 eV (3%), and Quantum ESPRESSO matched VASP's PBEsol barriers to a mean of 0.01 eV (under 1%). Faces of nearly the same energy can have very different barriers, and the search can miss a lower one. Between HfO₂, Hf₀.₅Zr₀.₅O₂ and ZrO₂ on one electrode, beyond the usual shift between those films, 30% of the barriers differed by over 0.25 eV (14% of their mean), and the worst by 2.5 eV, which can reverse the change on switching. So such a difference may come from the face that was found, and not from the film or electrode."]}, {"quantity": "the electron barrier at the top electrode, with the polarisation pointing towards it, in eV", "methods_and_checks": ["Each is a shorted, periodic stack at 0 K, relaxed in r²SCAN+rVV10 in VASP from one domain, with interfaces that the learned potential PET-MAD proposed. The other methods are single points on that structure. The electrodes are strained onto the film, by amounts and in cells that can differ between members. An alloy is one ordered arrangement. A stack with an electrode of pure Fe, Co or Ni has collinear spin, and any other has no spin, even if it's magnetic. A barrier is the distance from the Fermi level to the film's band edge, extrapolated to its outermost cations along the straight line of the electrostatic potential at its middle's atoms, whose slope is the field. In a polar (001) fluorite that line is fitted with a tail from each face, which falls to 31% a plane, so its field is the one that the middle would have without the faces' distortions. These ideal interfaces miss our marks against measured ones, which are rough, oxidised and full of defects. Our 52 barriers with HSE06's edges are a mean of 0.6 eV (28%) off, counting three that we couldn't calculate as wholly wrong, and their changes between electrodes 0.47 eV (94%), with 71% of signs right. In GaN the Fermi level always came out too near the valence band, by up to 1.2 eV. In our own tests, HSE06 in the whole stack differed from its edges alone by a mean of 0.15 eV, and by up to 0.7 (25%). An electrode twice as thick moved two stacks' barriers by up to 0.07 eV (3%), and Quantum ESPRESSO matched VASP's PBEsol barriers to a mean of 0.01 eV (under 1%). Faces of nearly the same energy can have very different barriers, and the search can miss a lower one. Between HfO₂, Hf₀.₅Zr₀.₅O₂ and ZrO₂ on one electrode, beyond the usual shift between those films, 30% of the barriers differed by over 0.25 eV (14% of their mean), and the worst by 2.5 eV, which can reverse the change on switching. So such a difference may come from the face that was found, and not from the film or electrode."]}, {"quantity": "the electron barrier at the top electrode, with the polarisation pointing away from it, with HSE06's band edges, in eV", "methods_and_checks": ["Each is a shorted, periodic stack at 0 K, relaxed in r²SCAN+rVV10 in VASP from one domain, with interfaces that the learned potential PET-MAD proposed. The other methods are single points on that structure. The electrodes are strained onto the film, by amounts and in cells that can differ between members. An alloy is one ordered arrangement. A stack with an electrode of pure Fe, Co or Ni has collinear spin, and any other has no spin, even if it's magnetic. A barrier is the distance from the Fermi level to the film's band edge, extrapolated to its outermost cations along the straight line of the electrostatic potential at its middle's atoms, whose slope is the field. In a polar (001) fluorite that line is fitted with a tail from each face, which falls to 31% a plane, so its field is the one that the middle would have without the faces' distortions. The values with HSE06's edges are r²SCAN+rVV10's, moved by HSE06's shift of the edge in the film's bulk, so for one bulk their changes are r²SCAN+rVV10's own. These ideal interfaces miss our marks against measured ones, which are rough, oxidised and full of defects. Our 52 barriers with HSE06's edges are a mean of 0.6 eV (28%) off, counting three that we couldn't calculate as wholly wrong, and their changes between electrodes 0.47 eV (94%), with 71% of signs right. In GaN the Fermi level always came out too near the valence band, by up to 1.2 eV. In our own tests, HSE06 in the whole stack differed from its edges alone by a mean of 0.15 eV, and by up to 0.7 (25%). An electrode twice as thick moved two stacks' barriers by up to 0.07 eV (3%), and Quantum ESPRESSO matched VASP's PBEsol barriers to a mean of 0.01 eV (under 1%). Faces of nearly the same energy can have very different barriers, and the search can miss a lower one. Between HfO₂, Hf₀.₅Zr₀.₅O₂ and ZrO₂ on one electrode, beyond the usual shift between those films, 30% of the barriers differed by over 0.25 eV (14% of their mean), and the worst by 2.5 eV, which can reverse the change on switching. So such a difference may come from the face that was found, and not from the film or electrode."], "members": [{"member": "Pt(001)", "note": "Its cell has 15 Å², with an electrode strained by up to 1%. It has doubts on the k-mesh. ", "HSE06's edges on r²SCAN+rVV10's line-up": 0.93}, {"member": "SrO-ended SrRuO₃(001)", "note": "Its cell has 15 Å², with an electrode strained by up to 1%. It has doubts on spin and carriers that may spill into the film in r²SCAN+rVV10.", "HSE06's edges on r²SCAN+rVV10's line-up": 1.78}]}, {"quantity": "the electron barrier at the top electrode, with the polarisation pointing away from it, in eV", "methods_and_checks": ["Each is a shorted, periodic stack at 0 K, relaxed in r²SCAN+rVV10 in VASP from one domain, with interfaces that the learned potential PET-MAD proposed. The other methods are single points on that structure. The electrodes are strained onto the film, by amounts and in cells that can differ between members. An alloy is one ordered arrangement. A stack with an electrode of pure Fe, Co or Ni has collinear spin, and any other has no spin, even if it's magnetic. A barrier is the distance from the Fermi level to the film's band edge, extrapolated to its outermost cations along the straight line of the electrostatic potential at its middle's atoms, whose slope is the field. In a polar (001) fluorite that line is fitted with a tail from each face, which falls to 31% a plane, so its field is the one that the middle would have without the faces' distortions. These ideal interfaces miss our marks against measured ones, which are rough, oxidised and full of defects. Our 52 barriers with HSE06's edges are a mean of 0.6 eV (28%) off, counting three that we couldn't calculate as wholly wrong, and their changes between electrodes 0.47 eV (94%), with 71% of signs right. In GaN the Fermi level always came out too near the valence band, by up to 1.2 eV. In our own tests, HSE06 in the whole stack differed from its edges alone by a mean of 0.15 eV, and by up to 0.7 (25%). An electrode twice as thick moved two stacks' barriers by up to 0.07 eV (3%), and Quantum ESPRESSO matched VASP's PBEsol barriers to a mean of 0.01 eV (under 1%). Faces of nearly the same energy can have very different barriers, and the search can miss a lower one. Between HfO₂, Hf₀.₅Zr₀.₅O₂ and ZrO₂ on one electrode, beyond the usual shift between those films, 30% of the barriers differed by over 0.25 eV (14% of their mean), and the worst by 2.5 eV, which can reverse the change on switching. So such a difference may come from the face that was found, and not from the film or electrode."], "members": [{"member": "Pt(001)", "note": "Its cell has 15 Å², with an electrode strained by up to 1%. It has doubts on the k-mesh. ", "r²SCAN+rVV10": 0.53, "PBEsol": 0.39, "LDA": 0.37, "RPBE": 0.43, "TASK": 0.68}, {"member": "SrO-ended SrRuO₃(001)", "note": "Its cell has 15 Å², with an electrode strained by up to 1%. It has doubts on spin and carriers that may spill into the film in r²SCAN+rVV10.", "r²SCAN+rVV10": 1.38, "PBEsol": 1.05, "RPBE": 1.13, "TASK": 1.6}]}, {"quantity": "the upward polarisation in the film's middle, as a share of the bulk's at the same strain, after relaxing from the upward state", "methods_and_checks": ["Each is a shorted, periodic stack at 0 K, relaxed in r²SCAN+rVV10 in VASP from one domain, with interfaces that the learned potential PET-MAD proposed. The other methods are single points on that structure. The electrodes are strained onto the film, by amounts and in cells that can differ between members. An alloy is one ordered arrangement. A stack with an electrode of pure Fe, Co or Ni has collinear spin, and any other has no spin, even if it's magnetic. The barriers' changes on switching also miss our mark. Eight are a mean of 0.7 eV (130%) from measured ones, which is worse than guessing no change. SrRuO₃'s screening length on BaTiO₃ is 2.1 and 3.4 times two measured ones. An electrode twice as thick moved two stacks' changes by 0.05 eV (14 and 10%). Faces of nearly the same energy can have very different barriers, and the search can miss a lower one. Between HfO₂, Hf₀.₅Zr₀.₅O₂ and ZrO₂ on one electrode, beyond the usual shift between those films, 30% of the barriers differed by over 0.25 eV (14% of their mean), and the worst by 2.5 eV, which can reverse the change on switching. So such a difference may come from the face that was found, and not from the film or electrode."], "members": [{"member": "Pt(001)", "note": "Its cell has 15 Å², with an electrode strained by up to 1%. It has doubts on the k-mesh. ", "r²SCAN+rVV10": 0.87}, {"member": "SrO-ended SrRuO₃(001)", "note": "Its cell has 15 Å², with an electrode strained by up to 1%. It has doubts on spin and carriers that may spill into the film in r²SCAN+rVV10."}]}, {"quantity": "the top electrode's electron barrier with the polarisation pointing away from it, less that with it pointing towards it, in eV", "methods_and_checks": ["Each is a shorted, periodic stack at 0 K, relaxed in r²SCAN+rVV10 in VASP from one domain, with interfaces that the learned potential PET-MAD proposed. The other methods are single points on that structure. The electrodes are strained onto the film, by amounts and in cells that can differ between members. An alloy is one ordered arrangement. A stack with an electrode of pure Fe, Co or Ni has collinear spin, and any other has no spin, even if it's magnetic. A barrier is the distance from the Fermi level to the film's band edge, extrapolated to its outermost cations along the straight line of the electrostatic potential at its middle's atoms, whose slope is the field. In a polar (001) fluorite that line is fitted with a tail from each face, which falls to 31% a plane, so its field is the one that the middle would have without the faces' distortions. A cubic electrode on a perovskite starts from one registry in both polarities, and otherwise each polarity has its own lowest interfaces. A change in their bonding can outweigh the imperfect screening, and reverse the sign. The barriers' changes on switching also miss our mark. Eight are a mean of 0.7 eV (130%) from measured ones, which is worse than guessing no change. SrRuO₃'s screening length on BaTiO₃ is 2.1 and 3.4 times two measured ones. An electrode twice as thick moved two stacks' changes by 0.05 eV (14 and 10%). Faces of nearly the same energy can have very different barriers, and the search can miss a lower one. Between HfO₂, Hf₀.₅Zr₀.₅O₂ and ZrO₂ on one electrode, beyond the usual shift between those films, 30% of the barriers differed by over 0.25 eV (14% of their mean), and the worst by 2.5 eV, which can reverse the change on switching. So such a difference may come from the face that was found, and not from the film or electrode."]}, {"quantity": "the top electrode's effective screening length, in Å", "methods_and_checks": ["Each is a shorted, periodic stack at 0 K, relaxed in r²SCAN+rVV10 in VASP from one domain, with interfaces that the learned potential PET-MAD proposed. The other methods are single points on that structure. The electrodes are strained onto the film, by amounts and in cells that can differ between members. An alloy is one ordered arrangement. A stack with an electrode of pure Fe, Co or Ni has collinear spin, and any other has no spin, even if it's magnetic. A barrier is the distance from the Fermi level to the film's band edge, extrapolated to its outermost cations along the straight line of the electrostatic potential at its middle's atoms, whose slope is the field. In a polar (001) fluorite that line is fitted with a tail from each face, which falls to 31% a plane, so its field is the one that the middle would have without the faces' distortions. The effective screening length is ε₀ times the barrier's change on switching, over the displacement field's. A cubic electrode on a perovskite starts from one registry in both polarities, and otherwise each polarity has its own lowest interfaces. A change in their bonding can outweigh the imperfect screening, and reverse the sign. The barriers' changes on switching also miss our mark. Eight are a mean of 0.7 eV (130%) from measured ones, which is worse than guessing no change. SrRuO₃'s screening length on BaTiO₃ is 2.1 and 3.4 times two measured ones. An electrode twice as thick moved two stacks' changes by 0.05 eV (14 and 10%). Faces of nearly the same energy can have very different barriers, and the search can miss a lower one. Between HfO₂, Hf₀.₅Zr₀.₅O₂ and ZrO₂ on one electrode, beyond the usual shift between those films, 30% of the barriers differed by over 0.25 eV (14% of their mean), and the worst by 2.5 eV, which can reverse the change on switching. So such a difference may come from the face that was found, and not from the film or electrode."]}, {"quantity": "the field along the polarisation, in MV/cm", "methods_and_checks": ["Each is a shorted, periodic stack at 0 K, relaxed in r²SCAN+rVV10 in VASP from one domain, with interfaces that the learned potential PET-MAD proposed. The other methods are single points on that structure. The electrodes are strained onto the film, by amounts and in cells that can differ between members. An alloy is one ordered arrangement. A stack with an electrode of pure Fe, Co or Ni has collinear spin, and any other has no spin, even if it's magnetic. A barrier is the distance from the Fermi level to the film's band edge, extrapolated to its outermost cations along the straight line of the electrostatic potential at its middle's atoms, whose slope is the field. In a polar (001) fluorite that line is fitted with a tail from each face, which falls to 31% a plane, so its field is the one that the middle would have without the faces' distortions. A cubic electrode on a perovskite starts from one registry in both polarities, and otherwise each polarity has its own lowest interfaces. A change in their bonding can outweigh the imperfect screening, and reverse the sign. The barriers' changes on switching also miss our mark. Eight are a mean of 0.7 eV (130%) from measured ones, which is worse than guessing no change. SrRuO₃'s screening length on BaTiO₃ is 2.1 and 3.4 times two measured ones. An electrode twice as thick moved two stacks' changes by 0.05 eV (14 and 10%). Faces of nearly the same energy can have very different barriers, and the search can miss a lower one. Between HfO₂, Hf₀.₅Zr₀.₅O₂ and ZrO₂ on one electrode, beyond the usual shift between those films, 30% of the barriers differed by over 0.25 eV (14% of their mean), and the worst by 2.5 eV, which can reverse the change on switching. So such a difference may come from the face that was found, and not from the film or electrode."]}]}